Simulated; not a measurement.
{"formula": "Li4CeY3S8", "space_group": "R-3m", "property": "Bader charges", "method": {"name": "r²SCAN, with Bader's analysis of the density", "program": "our DFT code", "known_error": "In our tests on over 100 crystals, our DFT code's and VASP's mean charges of an element differed by 0.01 e in the median, and by about 0.3 e at most, in perchlorates, where our DFT code's match a calculation with all the electrons."}, "notes": ["A Bader charge is not an oxidation state: in a salt it's usually smaller, and in an alloy it also counts how the atoms share the space.", "Our own script averages the atoms' charges, and gives any maximum of the density on a bond between two like atoms of a non-metal or metalloid to those atoms.", "The remaining notes are on the crystal's structure and ground state.", "r²SCAN leaves the 4f electron of trivalent Ce at the Fermi level, which can make an insulator a metal. A partly filled 4f shell has several states in r²SCAN, and a calculation can end in one that is up to 0.1 eV per atom above the lowest.", "Beside the open 4f shell of trivalent Ce, Eu or Yb, the gap in r²SCAN usually opens at the 4f levels, and was 4 to 8 times too narrow in our tests on five oxides.", "r²SCAN can choose the wrong magnetic order, or give one to a crystal that really has none."], "caution": "The crystal's structure or ground state is in some doubt; see the notes after the results.", "structure": {"cell": {"a": 7.916, "c": 18.549}, "sites": [["Li", "3a", 0, 0, 0], ["Li", "9e", 0.5, 0, 0], ["Ce", "3b", 0, 0, 0.5], ["Y", "9d", 0.5, 0, 0.5], ["S", "6c", 0, 0, 0.2496], ["S", "18h", 0.1622, 0.8378, 0.0827]], "relaxed_in": "r²SCAN", "starting_structure": "a calculated one from the Alexandria database"}, "values": {"mean_charges_e": {"Li": 0.91, "Ce": 1.85, "Y": 2.02, "S": -1.45}, "mean_basin_volumes_Å3": {"Li": 4.0, "Ce": 19.4, "Y": 14.3, "S": 32.2}}, "ground_state": {"method": "r²SCAN", "program": "our DFT code", "energy_above_hull_meV_per_atom": 15, "magnetic_order": "ferromagnetic", "kind_of_order_is_decided_in_this_method": false}, "notes_on_the_results": {"notes": ["The remaining notes are on the crystal's structure and ground state.", "The magnetic order is undecided, since the lowest states are too close to rank with confidence. The spins lie 7.7 Å or more apart and hardly couple, so they would be paramagnetic at all but the lowest temperatures."]}, "run_times": {"this_property": ["Our DFT code, r²SCAN single point with Bader charges (16 atoms, 128 k-points, spin-polarised): 19 s on 16 vCPUs (Intel Xeon)."]}}